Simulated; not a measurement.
{"formula": "InAlP2", "space_group": "P-4m2", "property": "a dopant's or impurity's charge states, levels and formation energy", "of": {"defect": "Mo on Al's site"}, "series": ["Guests on Al's site in InAlP2 (P-4m2)", "Mo on Al's site in different crystals"], "results": {"r²SCAN": {"method": {"name": "r²SCAN supercell at one k-point, searched from several starting structures in PBEsol, corrected for its size, and set against HSE06's band edges, with the energies of the states that are stable or nearly so from a larger supercell of 96 atoms", "program": "VASP 6.6.1 for the supercells and the alignment of the band edges, and our DFT code for the host's permittivities, gap in HSE06 and competing phases, with our own scripts for the search, the relaxations and the size correction", "known_error": "As it's run here, against 33 measured levels of 4d and 5d metals on a site (21 in Si or Ge), this method was 0.18 eV off on average, or 14% of the gap (35% at worst), and mostly too high, where guessing mid-gap is 26% off. Any that it didn't find in the gap (5) count as at its edge. That passed our mark. The tests of the method as it's run here weren't blind: the calculation, and our rules for which values count, were refined after results on those cases had been seen, though nothing was fitted to them. Formation energies were checked only for 8 interstitial 3d metals in Si, and were 0.43 eV (16%) from measured ones on average, and mostly too low.", "formation_energies": "They are VASP's, all lowered by 0.01 eV, which is our DFT code's difference from it on single points at a charge of +1, each with its own elements. That is because VASP's PAW files here are lighter."}, "values": {"host_band_gap_in_HSE06_eV": 2.27, "stable_charges": [1, 0, -1], "transition_levels": [{"charges": "+1/0", "above_valence_band_eV": 1.24, "below_conduction_band_eV": 1.02}, {"charges": "0/-1", "above_valence_band_eV": 1.72, "below_conduction_band_eV": 0.55}], "formation_energy_with_fermi_level_at_valence_band_top_eV": {"+3": 2.08, "+2": 1.56, "+1": 1.55, "0": 2.8, "-1": 4.52, "-2": 7.2}, "formation_energy_with_fermi_level_in_mid_gap_eV": 2.69, "growth_for_these_energies": {"favours_the_defect": "most", "chemical_potentials_from_elements_at_0_K_eV": {"Mo": -1.16, "Al": -1.24}, "in_equilibrium_with": ["the phases into which the crystal would decompose, in its place", "solid MoP from the Materials Project", "solid AlP from the Materials Project"]}, "unpaired_electrons": {"+1": 2, "0": null, "-1": 0}, "capture_of_a_carrier": {"charge_before": 0, "captures": "hole", "zero_phonon_line_eV": 1.24, "relaxation_energy_eV": 0.1, "mean_phonon_energy_meV": null, "huang_rhys_factor": null, "classical_barrier_to_nonradiative_capture_eV": null, "emission_peak_if_radiative_eV": 1.15, "emission_width_at_300_K_eV": 0.17}, "further_charges_may_be_stable": true}, "bader_charges": {"method": "Bader's partition of r²SCAN's density in our DFT code, on VASP's structures and spins, in units of e. They are usually much smaller than formal charges.", "by_the_cell's_charge": {"+1": {"guest": 1.09, "atom_that_it_replaces": 2.2, "nearest_neighbours": [{"element": "P", "count": 4, "mean_charge": -1.21, "in_the_perfect_crystal": -1.58}]}, "0": {"guest": 0.96, "atom_that_it_replaces": 2.2, "nearest_neighbours": [{"element": "P", "count": 4, "mean_charge": -1.25, "in_the_perfect_crystal": -1.58}]}, "−1": {"guest": 0.82, "atom_that_it_replaces": 2.2, "nearest_neighbours": [{"element": "P", "count": 4, "mean_charge": -1.27, "in_the_perfect_crystal": -1.58}]}}}, "second_code": {"method": "Our DFT code repeated the stable states in r²SCAN as single points on VASP's structures and spins, with its own PAW files and its own energies of the elements. It then searched each for a lower electronic state, with the spin free and the atoms held. The structures, the band edges, any change in a larger supercell and any hydrogen-like estimate are taken from the first calculation, so those aren't checked.", "levels_above_valence_band": {"(+1/0)": {"VASP_eV": 1.24, "dft_eV": 1.25, "difference_as_percent_of_the_gap": 0.2}, "(0/−1)": {"VASP_eV": 1.72, "dft_eV": 1.72, "difference_as_percent_of_the_gap": 0.2}}, "formation_energy_from_the_elements_in_mid_gap": {"VASP_eV": 2.77, "dft_eV": 2.77, "difference_as_percent": -0.2}, "search_by_charge": {"+1": "It found no state more than 0.05 eV lower.", "0": "It found no state more than 0.05 eV lower.", "−1": "It found no state more than 0.05 eV lower."}}, "g0w0": {"method": "Our DFT code ran G₀W₀ from r²SCAN, without spin–orbit coupling, on the host's own cell, with a k-mesh of 4×4×3, and on the defect's closed shells, with the supercell's 48 sites and one k-point. A closed shell's quasiparticle gives the level with the atoms held, and our own code corrects that for the cell's size, taking its charge as a point. VASP's energy of the relaxation that follows is added where an electron leaves, and subtracted where one arrives. A level that takes several electrons at once is the mean of its steps. These levels weren't converged in the cell's size or checked against measurements, and a d or f level can depend strongly on the functional from which G₀W₀ starts.", "host's_gap_eV": 2.49, "levels": {"(0/−1)": {"r²SCAN's_level_as_percent_of_HSE06's_gap": 76, "G₀W₀'s_level_above_its_valence_band_eV": 1.88, "as_percent_of_its_gap": 76, "steps": [{"from_charge": -1, "to_charge": 0, "G₀W₀'s_level_with_the_atoms_held_eV": 1.87, "r²SCAN's_relaxation_energy_eV": 0.09, "change_in_a_larger_supercell_eV": -0.07}]}}}}, "HSE06": {"method": {"name": "HSE06 supercell at one k-point, with the atoms relaxed from where r²SCAN left them after a search in PBEsol, and also from where the other hybrid did, and corrected for its size, with r²SCAN's changes of energy in a larger supercell of 96 atoms", "program": "Our DFT code, after the semilocal runs in VASP 6.6.1, with our own scripts for the search, the relaxations and the size correction", "known_error": "As it's run here, against 33 measured levels of 4d and 5d metals on a site (21 in Si or Ge), this method was 0.12 eV off on average, or 10% of the gap (32% at worst), and mostly too high, where guessing mid-gap is 26% off. Any that it didn't find in the gap (6) count as at its edge. That passed our mark. The tests of the method as it's run here weren't blind: the calculation, and our rules for which values count, were refined after results on those cases had been seen, though nothing was fitted to them."}, "values": {"host_band_gap_eV": 2.27, "stable_charges": [1, 0, -1], "transition_levels": [{"charges": "+1/0", "above_valence_band_eV": 1.13, "below_conduction_band_eV": 1.13}, {"charges": "0/-1", "above_valence_band_eV": 1.72, "below_conduction_band_eV": 0.55}], "capture_of_a_carrier": {"charge_before": 1, "captures": "electron", "zero_phonon_line_eV": 1.13, "relaxation_energy_eV": 0.1, "mean_phonon_energy_meV": null, "huang_rhys_factor": null, "classical_barrier_to_nonradiative_capture_eV": null, "emission_peak_if_radiative_eV": 1.03, "emission_width_at_300_K_eV": 0.17}}}, "DD-RSH-CAM": {"method": {"name": "DD-RSH-CAM supercell at one k-point, with the atoms relaxed from where r²SCAN left them after a search in PBEsol, and corrected for its size, with r²SCAN's changes of energy in a larger supercell of 96 atoms", "program": "Our DFT code, after the semilocal runs in VASP 6.6.1, with our own scripts for the search, the relaxations and the size correction", "known_error": "As it's run here, against 31 measured levels of 4d and 5d metals on a site (21 in Si or Ge), this method was 0.17 eV off on average, or 13% of the gap (32% at worst), and mostly too high, where guessing mid-gap is 25% off. Any that it didn't find in the gap (6) count as at its edge. That passed our mark. It gave no value for 2 more. The tests of the method as it's run here weren't blind: the calculation, and our rules for which values count, were refined after results on those cases had been seen, though nothing was fitted to them."}, "values": {"host_band_gap_eV": 2.38, "stable_charges": [1, 0, -1], "transition_levels": [{"charges": "+1/0", "above_valence_band_eV": 1.14, "below_conduction_band_eV": 1.24}, {"charges": "0/-1", "above_valence_band_eV": 1.72, "below_conduction_band_eV": 0.66}], "capture_of_a_carrier": {"charge_before": 1, "captures": "electron", "zero_phonon_line_eV": 1.24, "relaxation_energy_eV": 0.27, "mean_phonon_energy_meV": 34, "huang_rhys_factor": 8.0, "classical_barrier_to_nonradiative_capture_eV": 0.85, "emission_peak_if_radiative_eV": 0.97, "emission_width_at_300_K_eV": 0.3}}}}, "agreement": "The functionals r²SCAN, HSE06 and DD-RSH-CAM agree that this defect can turn positive (a donor level) or negative (an acceptor level), and that it is stable at a charge of +1, 0 and −1. A level counts here however deep it is, and needn't dope the crystal. Further charges may be stable in r²SCAN. Of the levels that can be compared, (+1/0) differs most: r²SCAN, HSE06 and DD-RSH-CAM put it 55%, 50% and 48% of the way up their gaps, and differ by 7% of the gap. These results aren't independent: the hybrids start from r²SCAN's structures and spins, or from each other's, and try no other charge, and r²SCAN takes HSE06's band edges. At a charge of 0 their spins differ, with a net moment of 1 μB in r²SCAN, 1 μB in HSE06 and 3 μB in DD-RSH-CAM. At a charge of −1 their spins differ, with a net moment of 0 μB in r²SCAN, 0 μB in HSE06 and 4 μB in DD-RSH-CAM.", "formation_energy_from_the_elements_in_mid_gap": {"about": "The guest comes from its element at 0 K, and any atom that it replaces returns to its own, so no compound limits their chemical potentials. The Fermi level is in the middle of HSE06's gap, and each method has its own lowest charge there. The elements have r²SCAN's structures and magnetic orders in each method, but for weak moments and moves worth under 0.05 eV, and any change that r²SCAN found in a larger supercell is added in each. Unless it's noted otherwise, the r²SCAN and rev-vdW-DF2 values are VASP's, shifted by our DFT code's difference from it on single points in r²SCAN. The HSE06 value comes from the same code and supercells as its levels, with no dispersion forces. The rev-vdW-DF2 value comes from single points in VASP on r²SCAN's structures and spins, at each charge within 0.5 eV of the lowest in r²SCAN. HSE06's and rev-vdW-DF2's formation energies haven't been checked against measurements. The charge in mid-gap is +1 in r²SCAN, 0 in HSE06, 0 in rev-vdW-DF2. HSE06's value rests on elemental Mo, and a hybrid is poorly suited to a metal with partly filled d bands.", "r²SCAN": {"program": "VASP, shifted towards our DFT code", "charge": 1, "energy_eV": 2.77}, "HSE06": {"program": "our DFT code", "charge": 0, "energy_eV": 2.91, "by_charge_with_fermi_level_at_valence_band_top_eV": {"+1": 1.77, "0": 2.91, "−1": 4.62}}, "rev-vdW-DF2": {"program": "VASP, shifted towards our DFT code", "charge": 0, "energy_eV": 3.03}, "agreement": {"on_the_sign": "they agree", "spread_eV": 0.26, "spread_as_percent_of_the_mean_size": 9}}, "explaining_quantities": {"about": "These are for the first supercell, and the charges that came out stable, except those whose energy is only an estimate. Each functional relaxes from the last one's structure, and stops once it's predicted to gain under 8 meV more (16 in r²SCAN, after its first step), so distances may be a few hundredths of an Å off its own minimum, or still the last one's. One k-point can split bonds that should be equal, by as much as 6% for a soft centre in a narrow gap, and so a splitting of that size doesn't show a real distortion. A guest's move off its site may be false too. Orbitals are Kohn–Sham ones at the supercell's one k-point, which misses the band edges, and count from that functional's own valence-band top with no correction for the cell's charge, so they aren't transition levels. The nearest atoms needn't all be bonded.", "host_band_edges_on_r²SCAN's_structure_with_the_mean_potentials_aligned": {"r²SCAN": {"valence_band_top_eV": 0.0, "conduction_band_bottom_eV": 1.92}, "HSE06": {"valence_band_top_eV": -0.27, "conduction_band_bottom_eV": 2.0}}, "host_static_permittivity_in_r²SCAN_principal_values": [10.9, 10.9, 11.0], "r²SCAN": {"moments_and_shares": "within VASP's atomic spheres", "nearest_atoms_of_the_replaced_atom_Å": {"P": [2.39, 2.39, 2.39, 2.39]}, "by_charge": {"+1": {"nearest_atoms_Å": {"P": [2.39, 2.39, 2.39, 2.39]}, "guest_off_its_site_Å": 0.01, "largest_move_of_a_host_atom_Å": 0.05, "the_cell's_moment_μB": 2, "moment_on_the_guest_μB": 1.56, "highest_filled_orbital": {"eV": 0.04, "percent_on_the_guest": 48}, "lowest_empty_orbital": {"eV": 1.26, "percent_on_the_guest": 78}}, "0": {"is_settled": false, "nearest_atoms_Å": {"P": [2.38, 2.38, 2.38, 2.39]}, "guest_off_its_site_Å": 0.0, "largest_move_of_a_host_atom_Å": 0.02, "the_cell's_moment_μB": 1, "moment_on_the_guest_μB": 0.76, "highest_filled_orbital": {"eV": 1.05, "percent_on_the_guest": 80}, "lowest_empty_orbital": {"eV": 1.5, "percent_on_the_guest": 71}}, "-1": {"nearest_atoms_Å": {"P": [2.36, 2.36, 2.37, 2.38]}, "guest_off_its_site_Å": 0.01, "largest_move_of_a_host_atom_Å": 0.03, "the_cell's_moment_μB": 0, "highest_filled_orbital": {"eV": 1.32, "percent_on_the_guest": 72}, "lowest_empty_orbital": {"eV": 2.14, "percent_on_the_guest": 52}}}}, "HSE06": {"moments_and_shares": "Hirshfeld's and Voronoi's, in our DFT code", "nearest_atoms_of_the_replaced_atom_Å": {"P": [2.39, 2.39, 2.39, 2.39]}, "by_charge": {"+1": {"nearest_atoms_Å": {"P": [2.38, 2.38, 2.38, 2.38]}, "guest_off_its_site_Å": 0.01, "largest_move_of_a_host_atom_Å": 0.04, "the_cell's_moment_μB": 2, "moment_on_the_guest_μB": 1.57, "highest_filled_orbital": {"eV": -0.11, "percent_on_the_guest": 23}, "lowest_empty_orbital": {"eV": 1.73, "percent_on_the_guest": 37}}, "0": {"nearest_atoms_Å": {"P": [2.38, 2.38, 2.38, 2.39]}, "guest_off_its_site_Å": 0.0, "largest_move_of_a_host_atom_Å": 0.02, "the_cell's_moment_μB": 1, "moment_on_the_guest_μB": 0.77, "highest_filled_orbital": {"eV": 0.79, "percent_on_the_guest": 56}, "lowest_empty_orbital": {"eV": 2.07, "percent_on_the_guest": 48}}, "-1": {"nearest_atoms_Å": {"P": [2.36, 2.37, 2.37, 2.38]}, "guest_off_its_site_Å": 0.01, "largest_move_of_a_host_atom_Å": 0.04, "the_cell's_moment_μB": 0, "highest_filled_orbital": {"eV": 1.2, "percent_on_the_guest": 50}, "lowest_empty_orbital": {"eV": 2.58, "percent_on_the_guest": 9}}}}, "DD-RSH-CAM": {"moments_and_shares": "Hirshfeld's and Voronoi's, in our DFT code", "nearest_atoms_of_the_replaced_atom_Å": {"P": [2.39, 2.39, 2.39, 2.39]}, "by_charge": {"+1": {"nearest_atoms_Å": {"P": [2.38, 2.38, 2.38, 2.38]}, "guest_off_its_site_Å": 0.01, "largest_move_of_a_host_atom_Å": 0.04, "the_cell's_moment_μB": 2, "moment_on_the_guest_μB": 1.65, "highest_filled_orbital": {"eV": -0.2, "percent_on_the_guest": 16}, "lowest_empty_orbital": {"eV": 1.88, "percent_on_the_guest": 36}}, "0": {"nearest_atoms_Å": {"P": [2.43, 2.43, 2.43, 2.43]}, "guest_off_its_site_Å": 0.14, "largest_move_of_a_host_atom_Å": 0.16, "the_cell's_moment_μB": 3, "moment_on_the_guest_μB": 2.32, "highest_filled_orbital": {"eV": 0.68, "percent_on_the_guest": 33}, "lowest_empty_orbital": {"eV": 2.17, "percent_on_the_guest": 40}}, "-1": {"nearest_atoms_Å": {"P": [2.47, 2.48, 2.49, 2.49]}, "guest_off_its_site_Å": 0.05, "largest_move_of_a_host_atom_Å": 0.17, "the_cell's_moment_μB": 4, "moment_on_the_guest_μB": 2.98, "highest_filled_orbital": {"eV": 1.11, "percent_on_the_guest": 39}, "lowest_empty_orbital": {"eV": 2.51, "percent_on_the_guest": 30}}}}}, "structure": {"host": {"relaxed_in": "r²SCAN", "relaxed_by": "our DFT code", "cell": {"a": 4.016, "c": 5.694}, "sites": [["In", "1a", 0, 0, 0], ["Al", "1c", 0.5, 0.5, 0.5], ["P", "2g", 0, 0.5, 0.2724]], "starting_structure": "a calculated one, made by putting other elements into a structure from the Materials Project or the Crystallography Open Database and relaxing it with the learned potential PET-OMat"}, "defect_in_r²SCAN": {"supercell_vectors_Å": [[-4.016, -8.033, -5.694], [4.016, -8.033, 5.694], [-8.033, 4.016, 5.694]], "the_16_nearest_atoms_from_the_guest_by_charge_Å": {"+1": [["P", 2.0, 0.01, -1.3], ["P", -2.01, 0.01, -1.3], ["P", -0.01, -2.02, 1.28], ["P", -0.01, 2.02, 1.28], ["In", 2.04, -2.0, 2.85], ["In", 2.04, 2.01, 2.85], ["Al", 4.04, 0.0, 0.02], ["In", -2.04, -2.0, 2.86], ["In", 2.0, -2.03, -2.87], ["Al", -4.04, 0.0, 0.02], ["Al", 0.0, -4.05, -0.04], ["In", -2.04, 2.01, 2.87], ["In", -1.99, -2.03, -2.88], ["Al", 0.0, 4.05, -0.04], ["In", -2.0, 2.04, -2.88], ["In", 2.01, 2.05, -2.87]], "0, not settled": [["P", -0.01, -2.0, 1.28], ["P", 2.01, 0.01, -1.28], ["P", 0.0, 2.01, 1.28], ["P", -2.01, 0.0, -1.29], ["In", 2.01, -2.0, 2.85], ["In", 2.01, -2.01, -2.85], ["Al", 0.0, -4.03, -0.01], ["Al", 0.0, 4.03, -0.02], ["In", 2.01, 2.02, 2.85], ["In", -2.01, 2.01, 2.86], ["In", -2.0, -2.01, -2.86], ["In", -2.0, 2.01, -2.86], ["In", 2.01, 2.02, -2.85], ["Al", -4.03, 0.0, 0.01], ["In", -2.02, -2.01, 2.86], ["Al", 4.03, 0.0, 0.01]], "-1": [["P", -0.01, -1.98, 1.27], ["P", -0.01, 1.99, 1.27], ["P", 1.99, 0.01, -1.28], ["P", -2.0, 0.01, -1.29], ["Al", 0.0, -4.01, 0.01], ["In", 1.99, -2.01, 2.84], ["Al", -0.01, 4.01, 0.0], ["Al", 4.02, 0.01, 0.0], ["In", -1.99, 2.02, 2.84], ["In", 2.03, -1.99, -2.84], ["In", 2.02, 2.01, -2.84], ["Al", -4.02, -0.01, -0.01], ["In", -2.02, -1.99, -2.85], ["In", -2.0, -2.02, 2.85], ["In", 1.98, 2.03, 2.84], ["In", -2.02, 2.0, -2.85]]}}}, "notes": {"on all the methods": ["Charges from +3 to −3 were calculated, in a supercell of 48 atoms whose images lie 10.6 Å apart. There, at one mean-value k-point, away from Γ, VASP relaxed 49 defect structures with PBEsol, and then, with r²SCAN, the best at each charge that the defect held. A relaxation stops, often at its first step in the second functional, once it is predicted to gain under 4 meV more in the first or 8 meV in the second (16 after its first step), and that gain is counted. One that runs out of steps may have up to 50 meV left. The size correction (after Kumagai and Oba) uses a static permittivity of 10.9 to 11.0 by axis. Of the structures in PBEsol, 20 began from random distortions, at charges of +2, +1, 0, −1 and −2. Where PBEsol left other forms near the best there, the lowest few were relaxed in r²SCAN too. Last, one in PBEsol began from the best structure of a nearby charge. That stage found no clearly lower state that is counted.", "Only the nearest neighbours are listed, so longer bonds may be left out.", "Every value leaves out spin–orbit coupling, which in r²SCAN narrows the host's gap by 0.05 eV (3%).", "The host was relaxed with its symmetry kept. On a coarser k-mesh that both codes took, VASP's gap with the supercell's PAW files differs from our DFT code's in HSE06 by +0.003 eV (+0.1%), and in DD-RSH-CAM by +0.011 eV (+0.5%).", "DD-RSH-CAM's share of exact exchange comes from the electronic permittivity in r²SCAN, and wasn't made self-consistent. Fitted to the screening in the random-phase approximation on r²SCAN's bands, its inverse range is 1.22 Å⁻¹.", "The search can still miss a lower structure. In 91 settled defects of a random sample, twelve further random starting structures at each charge that they held lowered the least energy at some Fermi level by over 0.1 eV in 11, in r²SCAN's first supercell. The median of those falls was 0.4 eV (17% of the gap), and the largest 1.9 eV. Counting unstable charges too, 27 of 424 states fell by over 0.1 eV. This record's values include no such further random structures.", "To scale any error here, 0.1 eV is 4.4% of this crystal's gap in HSE06. The tests and other runs of ours that the methods' notes cite mostly used earlier builds of the programs."], "on r²SCAN": ["At a charge of −2, HSE06's search found another spin lower, by up to 0.38 eV. That may not have been run or counted in r²SCAN, so its energy there may be too high, and a level wrong or missing.", "Aligned by the mean electrostatic potential, HSE06's valence-band top lies 0.27 eV below r²SCAN's, and its conduction-band bottom 0.08 eV above r²SCAN's, whose gap is 1.92 eV with the supercell's settings. Unless it is said below, a deep level stays put while those edges move, so its depth changes by that edge's shift.", "With r²SCAN, VASP also relaxed the states that are stable or nearly so in a larger supercell, of 96 atoms whose images lie 13.9 Å apart, and corrected them likewise. That changed their energies by +0.08 eV at +2, +0.07 eV at +1, +0.05 eV at 0 and −0.02 eV at −1. The results include those changes, while the structures and the relaxation that follows a capture are the first cell's. Any other charge takes the change of the nearest one that was repeated. Counting from the valence-band top, the first cell alone gave (+1/0) at 1.26 eV; (0/−1) at 1.79 eV.", "At a charge of +1, with two unpaired electrons and 82% of the atoms' spin on one Mo, it has 4 P at 2.39 Å, where Al had 4 P at 2.39 Å. At a charge of 0, with one unpaired electron and 79% of the atoms' spin on one Mo, it has 4 P at 2.38 Å, where Al had 4 P at 2.39 Å. At a charge of −1, it has 4 P at 2.37 Å, where Al had 4 P at 2.39 Å.", "These energies put the crystal 14 meV per atom above its competing phases of other formulas, which is within the functional's error, so it is taken as level with them, which narrows the chemical potentials' range or fixes them.", "At a charge of 0 the defect can capture a hole from the valence-band top, which frees 1.24 eV. The atoms then move, by 1.0 amu^½ Å in mass-weighted distance, and give 0.10 eV to phonons, so the emission peaks at 1.15 eV. Of that relaxation, 0.06 eV is the correction for the cell's size, mostly for the ions' polarisation beyond it. The motion and its forces are only those within the cell. They relax too little within the cell for the phonons' energy to be told from noise, but by a classical estimate the band is 0.17 eV wide at half its height at 300 K. As it came, that energy is 34 meV, for a Huang–Rhys factor of 2.8, which is only for information. The two states' parabolas cross 3.5 eV up, which is the classical barrier to capture without light. Any error in HSE06's gap passes into these energies. This isn't the light of a transition within Mo's own d or f shells, which wasn't calculated. With so little relaxation the barrier can't be told from noise either. In our tests of an earlier version of this method in GaN, emission peaks were 0.15 to 0.9 eV too low, or 4 to 26% of its gap.", "Where Mo has a partly filled d or f shell, its levels are less sure, since r²SCAN misplaces such a shell. The spin isn't settled, since in the first supercell, with three unpaired electrons the charge of 0 lies only about 0.04 eV higher than with one.", "With the Fermi level at the valence-band top, the formation energy is 10.28 eV at a charge of −3. By these runs that charge is never stable, and in a larger cell the defect may not keep it.", "The chemical potentials rest on energies at 0 K in r²SCAN, by our DFT code, of the elements, the host and any competing phases, each relaxed within its symmetry and searched for lower magnetic states in small cells. Those phases were picked from lists of known and predicted crystals by earlier calculations and learned potentials' estimates, so one may have been missed. Unmeasured cells that seem to be only the host with a little of the guest weren't counted.", "The formation energy depends only on the difference between the two chemical potentials, and other pairs may give the same."], "on HSE06": ["Our DFT code then relaxed the perfect cell and twelve of the defect's structures in HSE06, on the same lattice. The perfect cell's atoms hardly moved. The valence-band top and the gap of 2.27 eV are HSE06's by our DFT code for the crystal's own cell, whose atoms were relaxed likewise, but on a k-mesh and with its symmetry kept. That hardly changed the gap.", "At each structure's end our DFT code searched for a lower electronic state, with the net spin free. The atoms were held in that search, so it can miss a state that is lower only once they have moved. At a charge of −2 the state that counts is that search's, with five unpaired electrons, and lies 0.38 eV below the state with three unpaired electrons from which the search began, which is part of its gain on relaxing.", "At a charge of 0 the defect was also relaxed from the structure and spin that it has in DD-RSH-CAM, which gave no clearly lower state that it holds tightly. At a charge of −1 the defect was also relaxed from the structure and spin that it has in DD-RSH-CAM, which gave no clearly lower state that it holds tightly.", "With r²SCAN, VASP also relaxed the states that are stable or nearly so in a larger supercell, of 96 atoms whose images lie 13.9 Å apart, and corrected them likewise. That changed their energies by +0.08 eV at +2, +0.07 eV at +1, +0.05 eV at 0 and −0.02 eV at −1. HSE06 wasn't run in that cell, and its energies at those charges are given the same changes. Any other charge takes the change of the nearest one that was repeated.", "As the Fermi level rises through the gap, the defect's charge goes from +1 to 0, then −1. (+1/0) lies 1.13 eV above the valence-band top and 1.13 eV below the conduction-band bottom. (0/−1) lies 1.72 eV above the valence-band top and 0.55 eV below the conduction-band bottom.", "Counting from the valence-band top, the study from r²SCAN's energies, in the same gap, has (+1/0) at 1.24 eV; (0/−1) at 1.72 eV.", "At a charge of +1, with two unpaired electrons and 79% of the atoms' spin on one Mo, it has 4 P at 2.38 Å, where Al had 4 P at 2.39 Å. At a charge of 0, with one unpaired electron and 76% of the atoms' spin on one Mo, it has 4 P at 2.38 Å, where Al had 4 P at 2.39 Å. At a charge of −1, it has 4 P at 2.37 Å, where Al had 4 P at 2.39 Å.", "The defect's own relaxation in HSE06 gained 0.01 eV at +3, 0.01 eV at +2, 0.00 eV at +1, 0.00 eV at 0, 0.01 eV at −1, 0.40 eV at −2 and 0.01 eV at −3.", "At a charge of +1 the defect can capture an electron from the conduction-band bottom, which frees 1.13 eV. The atoms then move, by 0.9 amu^½ Å in mass-weighted distance, and give 0.10 eV to phonons, so the emission peaks at 1.03 eV. Of that relaxation, 0.05 eV is the correction for the cell's size, mostly for the ions' polarisation beyond it. The motion and its forces are only those within the cell. They relax too little within the cell for the phonons' energy to be told from noise, but by a classical estimate the band is 0.17 eV wide at half its height at 300 K. As it came, that energy is 35 meV, for a Huang–Rhys factor of 2.9, which is only for information. The two states' parabolas cross 2.7 eV up, which is the classical barrier to capture without light. Any error in HSE06's gap passes into these energies. This isn't the light of a transition within Mo's own d or f shells, which wasn't calculated. With so little relaxation the barrier can't be told from noise either. This hybrid's light, as it's calculated here, wasn't checked against measurement.", "Where Mo has a partly filled d or f shell, its levels are less sure, since its starting structures and spins come from semilocal functionals, and a hybrid too can misplace such a shell."], "on DD-RSH-CAM": ["Our DFT code then relaxed the perfect cell and ten of the defect's structures in DD-RSH-CAM, on the same lattice. The perfect cell's atoms moved by up to 0.01 Å, which gained 0.00 eV, and the defect's structures were given the same moves beforehand. The valence-band top and the gap of 2.38 eV are DD-RSH-CAM's by our DFT code for the crystal's own cell, whose atoms were relaxed likewise, but on a k-mesh and with its symmetry kept. That hardly changed the gap. DD-RSH-CAM's share of exact exchange falls from 100% at short range to 12% at long range, which is the inverse of the crystal's electronic permittivity, and is half way between at 0.4 Å.", "At each structure's end our DFT code searched for a lower electronic state, with the net spin free. The atoms were held in that search, so it can miss a state that is lower only once they have moved. At a charge of −1 the state that counts is that search's, with four unpaired electrons, and lies 0.31 eV below the state with two unpaired electrons from which the search began, which is part of its gain on relaxing. At a charge of −2 the state that counts is that search's, with five unpaired electrons, and lies 0.40 eV below the state with one unpaired electron from which the search began, which is part of its gain on relaxing.", "With r²SCAN, VASP also relaxed the states that are stable or nearly so in a larger supercell, of 96 atoms whose images lie 13.9 Å apart, and corrected them likewise. That changed their energies by +0.08 eV at +2, +0.07 eV at +1, +0.05 eV at 0 and −0.02 eV at −1. DD-RSH-CAM wasn't run in that cell, and its energies at those charges are given the same changes. Any other charge takes the change of the nearest one that was repeated.", "As the Fermi level rises through the gap, the defect's charge goes from +1 to 0, then −1. (+1/0) lies 1.14 eV above the valence-band top and 1.24 eV below the conduction-band bottom. (0/−1) lies 1.72 eV above the valence-band top and 0.66 eV below the conduction-band bottom.", "Counting from the valence-band top, the study from r²SCAN's energies, in HSE06's gap of 2.3 eV, has (+1/0) at 1.24 eV; (0/−1) at 1.72 eV. That puts (+1/0) 1.02 eV and (0/−1) 0.55 eV below HSE06's conduction-band bottom.", "At a charge of +1, with two unpaired electrons and 82% of the atoms' spin on one Mo, it has 4 P at 2.38 Å, where Al had 4 P at 2.39 Å. At a charge of 0, with three unpaired electrons and 77% of the atoms' spin on one Mo, it has 4 P at 2.43 Å, where Al had 4 P at 2.39 Å. At a charge of −1, with four unpaired electrons and 75% of the atoms' spin on one Mo, it has 4 P at 2.48 Å, where Al had 4 P at 2.39 Å.", "The defect's own relaxation in DD-RSH-CAM gained 0.02 eV at +3, 0.01 eV at +2, 0.00 eV at +1, 0.01 eV at 0, 0.33 eV at −1, 0.41 eV at −2 and 0.01 eV at −3.", "At a charge of +1 the defect can capture an electron from the conduction-band bottom, which frees 1.24 eV. The atoms then move, by 2.7 amu^½ Å in mass-weighted distance, and give 0.27 eV to phonons, so the emission peaks at 0.97 eV. Of that relaxation, 0.05 eV is the correction for the cell's size, mostly for the ions' polarisation beyond it. The motion and its forces are only those within the cell. By the forces that set off that motion, the phonons' mean energy is 34 meV, and so the Huang–Rhys factor is 8.0. That makes the band 0.23 eV wide at half its height in the cold, and 0.30 eV at 300 K. The two states' parabolas cross 0.85 eV up, which is the classical barrier to capture without light. Any error in DD-RSH-CAM's gap passes into these energies. Stiff modes rule the phonons' mean energy, so the Huang–Rhys factor is a lower bound. This isn't the light of a transition within Mo's own d or f shells, which wasn't calculated. This hybrid's light, as it's calculated here, wasn't checked against measurement.", "Where Mo has a partly filled d or f shell, its levels are less sure, since its starting structures and spins come from semilocal functionals, and a hybrid too can misplace such a shell."]}, "run_times": ["HSE06 single point, with a search for lower states, in our DFT code, 2 runs (48 atoms): 66 to 304 s each on 8 vCPUs (AMD EPYC).", "HSE06 relaxation, with a search for lower states, in our DFT code, 13 runs (48 atoms): 31 to 1,468 s each on 8 vCPUs (AMD EPYC, Intel Xeon).", "HSE06 band edges of the host in our DFT code (4 atoms): 3 s on 16 vCPUs (AMD EPYC).", "HSE06 relaxation of the host's own cell in our DFT code (4 atoms): 10 s on 8 vCPUs (Intel Xeon).", "HSE06 band edges of the host in our DFT code (4 atoms): 5 s on 8 vCPUs (AMD EPYC).", "DD-RSH-CAM single point, with a search for lower states, in our DFT code, 2 runs (48 atoms): 85 to 287 s each on 8 vCPUs (AMD EPYC).", "DD-RSH-CAM relaxation, with a search for lower states, in our DFT code, 12 runs (48 atoms): 56 to 1,467 s each on 8 vCPUs (AMD EPYC, Intel Xeon).", "DD-RSH-CAM band edges of the host in our DFT code (4 atoms): 5 s on 16 vCPUs (AMD EPYC).", "DD-RSH-CAM relaxation of the host's own cell in our DFT code (4 atoms): 28 s on 8 vCPUs (Intel Xeon).", "DD-RSH-CAM band edges of the host in our DFT code (4 atoms): 12 s on 8 vCPUs (Intel Xeon).", "HSE06 single point of a reference in our DFT code, 2 runs (1 atoms): 11 s each on 8 vCPUs (AMD EPYC).", "r²SCAN single point, with a search for lower states, in our DFT code, 4 runs (48 atoms): 27 to 298 s each on 8 vCPUs (AMD EPYC, Intel Xeon).", "r²SCAN single point of a reference in our DFT code, 2 runs (1 atoms): 3 to 4 s each on 8 vCPUs (AMD EPYC).", "G₀W₀ of the host in our DFT code (4 atoms): 7 s on 16 vCPUs (AMD EPYC).", "G₀W₀ of a doped supercell in our DFT code (48 atoms): 142 s on 16 vCPUs (Intel Xeon)."]}